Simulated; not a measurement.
{"formula": "RbPt2Te3", "space_group": "R-3m", "property": "refractive index and optical absorption", "method": {"name": "r²SCAN+rVV10 by independent particles, moved to HSE06's gap, without excitons, local fields, phonons or spin–orbit coupling", "program": "dft", "known_error": "In our tests on 54 crystals with direct gaps over 1.2 eV, it missed the refractive index measured below the gap by 3% on average, while Abbe numbers were about a quarter too high, and absorption near the edge was often only half the measured."}, "notes": ["If p, d or f levels of Pt and Te form a band edge, spin–orbit coupling mixes them, which can brighten a weak or forbidden transition, though not one that parity forbids.", "The onsets share the error of HSE06's gap. In our tests on nine compounds of Pd, Pt or Ir without moments, none an oxide, fluoride or chloride, HSE06 missed the measured gap by 0.3 eV on average, either way.", "Coordinates of k are in the reciprocal axes of the conventional cell.", "The remaining notes are on the crystal's structure and ground state.", "Without spin–orbit coupling, a narrow gap in r²SCAN+rVV10 of a compound of Sb, Te, Hg or Tl can be too wide as well as too narrow.", "With spin–orbit coupling a gap in r²SCAN+rVV10 is usually too narrow, so it needn't be nearer the real one than the gap without."], "caution": "Some of these results are doubtful; see the notes after them.", "structure": {"cell": {"a": 7.946, "c": 20.178}, "sites": [["Rb", "6c", 0, 0, 0.2084], ["Pt", "3a", 0, 0, 0], ["Pt", "9e", 0.5, 0, 0], ["Te", "18h", 0.1621, 0.8379, 0.6013]], "relaxed_in": "r²SCAN+rVV10", "starting_structure": "a calculated one, made by putting other elements into a structure from the Materials Project or the Crystallography Open Database and relaxing it with the learned potential PET-OMat"}, "values": {"refractive_index_at_long_wavelengths": 3.39, "electronic_permittivity": 11.5, "refractive_index_at_589_nm": 3.66, "refractive_index_at_589_nm_by_polarisation": {"across c": 4.04, "along c": 2.86}, "birefringence_at_long_wavelengths": 0.852, "birefringence_at_589_nm": 1.174, "abbe_number": null, "onset_of_direct_absorption_at_1_per_μm_eV": 1.02, "onset_above_band_gap_eV": 0.03, "onset_of_direct_absorption_at_10_per_μm_eV": 1.66, "direct_absorption_at_589_nm_per_μm": 31, "efficiency_of_an_ideal_solar_cell_0.5_μm_thick_by_direct_absorption_percent": 29.8}, "ground_state": {"method": "r²SCAN+rVV10", "program": "dft", "energy_above_hull_meV_per_atom": 0, "magnetic_order": "none"}, "notes_on_the_results": {"notes": ["Every transition is moved up by 0.34 eV, which makes the least direct gap 0.99 eV, as in HSE06. That is also its band gap.", "The transition across r²SCAN+rVV10's least direct gap, at the zone-boundary point k = (0, 0.5, 1), is weak: its Kane energy 2|p|²/m is 0.64 eV, as a mean over polarisations (0.57 across c and 0.79 along c). The first transition at that point whose mean Kane energy is 1 eV or more lies 0.79 eV higher.", "The polarisations' onsets lie close together: their spread, from where one reaches 1 per μm to where all do, is 0.02 eV.", "Up to 8 eV, the mean ε₂, smoothed by 0.1 eV, has peaks of 12 at 1.9 eV, 12 at 2.9 eV and 8.8 at 5.7 eV.", "Light of 589 nm lies above the direct gap, so the index there is the real part of a complex one, which we haven't tested and which can change fast with the wavelength. The mean index doesn't rise from 656 nm to 486, where it is 4.13 and 3.33, so it has no Abbe number.", "Sunlight (AM1.5G) offers 48.7 mA/cm² above the band gap of 0.99 eV, of which a film 500 nm thick on a mirror, with no reflection at its front, absorbs 46.3. With only the radiative loss of a perfect absorber with that gap, a film's efficiency would be 29.8%.", "Spin–orbit coupling, which is left out, narrows the least direct gap by 0.18 eV, and may move the onsets by as much."]}, "run_times": {"this_property": ["HSE06 single point with band energies (12 atoms, 50 k-points, bands at 2 k-points): 37 s on 16 vCPUs (AMD EPYC).", "HSE06 single point (12 atoms, 50 k-points): 13 s on 16 vCPUs (AMD EPYC).", "r²SCAN+rVV10 single point with independent-particle optics (12 atoms, 108 k-points, 178 bands, k·p interpolation between the k-points): 2.6 min on 4 vCPUs (Intel Xeon).", "r²SCAN+rVV10 single point with independent-particle optics (12 atoms, 108 k-points, 1 k-point for the optics, 40 empty bands): 52 s on 4 vCPUs (Intel Xeon).", "Together these used 27 vCPU-minutes."]}}